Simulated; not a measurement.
{"formula": "Zn5Ga4Al2", "space_group": "C2/m", "property": "electric field gradients and quadrupole couplings", "method": {"name": "r²SCAN", "program": "dft", "known_error": "In our tests on 74 crystals, 83 quadrupole couplings of various elements lay typically 10% from the measured ones, and within 25% four times in five, though small ones can be far off."}, "notes": ["The gradients are for atoms at rest. Vzz is the tensor's principal value of largest size. A coupling is the size of eQVzz/h, for the isotope's tabulated quadrupole moment Q (Stone, IAEA, INDC(NDS)-0833, 2021). A site's number counts its element's sites in the structure's order."], "caution": "Some of these results are doubtful; see the notes after them.", "structure": {"cell": {"a": 21.301, "b": 2.728, "c": 6.216, "beta": 93.47}, "sites": [["Zn", "2a", 0, 0, 0], ["Zn", "4i", 0.2724, 0, 0.6704], ["Zn", "4i", 0.3043, 0, 0.0817], ["Ga", "4i", 0.396, 0, 0.8199], ["Ga", "4i", 0.4614, 0, 0.3373], ["Al", "4i", 0.1434, 0, 0.5691]], "relaxed_in": "r²SCAN", "starting_structure": "a calculated one from the Alexandria database"}, "values": {"sites": {"Zn1": {"Vzz_1e21_V_per_m2": 1.74, "asymmetry": 0.76, "isotope": "67Zn", "quadrupole_coupling_size_MHz": 5.12, "highest_NQR_line_MHz": 1.41}, "Zn2": {"Vzz_1e21_V_per_m2": -1.33, "asymmetry": 0.01, "isotope": "67Zn", "quadrupole_coupling_size_MHz": 3.93, "highest_NQR_line_MHz": 1.18}, "Zn3": {"Vzz_1e21_V_per_m2": -1.55, "asymmetry": 0.29, "isotope": "67Zn", "quadrupole_coupling_size_MHz": 4.58, "highest_NQR_line_MHz": 1.35}, "Ga1": {"Vzz_1e21_V_per_m2": -2.58, "asymmetry": 0.86, "isotope": "69Ga", "quadrupole_coupling_size_MHz": 10.7, "highest_NQR_line_MHz": 5.96}, "Ga2": {"Vzz_1e21_V_per_m2": 1.43, "asymmetry": 0.77, "isotope": "69Ga", "quadrupole_coupling_size_MHz": 5.91, "highest_NQR_line_MHz": 3.23}, "Al": {"Vzz_1e21_V_per_m2": 0.46, "asymmetry": 0.95, "Vzz_axis": "at 81° to its shortest bond (to Ga)", "isotope": "27Al", "quadrupole_coupling_size_MHz": 1.62, "highest_NQR_line_MHz": 0.432}}}, "ground_state": {"method": "r²SCAN", "program": "dft", "energy_above_hull_meV_per_atom": 57, "magnetic_order": "none"}, "notes_on_the_results": {"notes": ["By Löwdin's projections, Al's p orbital along the axis of Vzz holds 0.88 electrons, and the two across it 0.83 each on average. These counts move charge from anions to cations, so they compare only between sites with like neighbours, and to about 0.03 electron. In our tests an imbalance of under 0.2 electron followed the gradient poorly.", "At Zn1, Zn2, Zn3, Ga1 and Ga2, a coarser mesh of k-points may change the gradient by up to a quarter, or by 0.04 × 10²¹ V/m² where it is small.", "Where the asymmetry is near 1, Vzz's sign and axis say little."]}, "run_times": {"this_property": ["r²SCAN single point with electric field gradients, 2 runs (11 atoms): 13 s (560 k-points) and 22 s (1,152 k-points) on 16 vCPUs (AMD EPYC).", "r²SCAN single point (11 atoms, 560 k-points): 15 s on 16 vCPUs (AMD EPYC).", "Together these used 13 vCPU-minutes."]}}